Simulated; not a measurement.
{"formula": "Cs3TlMn2I8", "space_group": "P-3m1", "property": "relaxed structure and formation energy", "method": {"name": "r²SCAN+U+rVV10 (U = 1.7 eV on Mn)", "program": "our DFT code", "known_error": "On oxides and halides with a U in our tests, it missed measured formation enthalpies by 0.03 eV per atom and volumes by 2% on average. Its competing phases and elements may have used any of our builds. Put on one zero, their energies agreed within 0.13 meV per atom in nine of ten, but about one magnetic run in fifty ended in another state."}, "notes": ["A learned potential took the relaxation's first steps, and DFT finished it. No distortion of lower symmetry was looked for, except any that an order of spins or orbitals brings, so the crystal may be unstable against one.", "The values with spin–orbit coupling rest on a further run, with no atom moved and the spins started along c. All the others leave it out. In our tests on six compounds, our DFT code and VASP differed by 0.01 eV per atom on average in the coupling's effect on the formation energy.", "The hull is built from a list of measured and predicted phases of these elements, in the same method. Most of those were relaxed by a learned potential and then loosely by DFT, which in a few left the potential's cell as it was.", "The energies of the metals with a U, and of O₂, F₂ and Cl₂, each have a shift that is fitted to measured formation enthalpies.", "A label such as Cs1 counts that element's sites, in the structure's order.", "The formation energy is relative to bcc Cs, hcp Tl, Mn's fitted energy and solid I₂.", "Our list of phases has no other structure of this formula, so none was compared.", "In our tests on five chlorides and bromides, the gap in r²SCAN with a U was up to 1.5 eV too narrow.", "With spin–orbit coupling a gap in r²SCAN+U+rVV10 is usually too narrow, so it needn't be nearer the real one than the gap without.", "r²SCAN+U+rVV10 can choose the wrong magnetic order, or give one to a crystal that really has none."], "structure": {"cell": {"a": 8.48, "c": 10.808}, "sites": [["Cs", "1a", 0, 0, 0], ["Cs", "2d", "1/3", "2/3", 0.4], ["Tl", "1b", 0, 0, 0.5], ["Mn", "2d", "1/3", "2/3", 0.8158], ["I", "2d", "1/3", "2/3", 0.0599], ["I", "6i", 0.1674, 0.8326, 0.7049]], "relaxed_in": "r²SCAN+U+rVV10 (U = 1.7 eV on Mn)", "before_relaxation": {"source": "a calculated one from the Alexandria database", "space_group": "P-3m1", "cell": {"a": 8.819, "c": 10.895}, "sites": [["Cs", "1a", 0, 0, 0], ["Cs", "2d", "1/3", "2/3", 0.385], ["Tl", "1b", 0, 0, 0.5], ["Mn", "2d", "1/3", "2/3", 0.7999], ["I", "2d", "1/3", "2/3", 0.0405], ["I", "6i", 0.1712, 0.8288, 0.6991]]}}, "values": {"formation_energy_eV_per_atom": -1.194, "energy_above_hull_meV_per_atom": 65, "band_gap_eV": 3.48, "gap_is_direct": false, "least_direct_gap_eV": 3.56, "density_g_per_cm3": 4.26, "volume_Å3_per_atom": 48.07, "magnetic_order": "antiferromagnetic", "kind_of_order_is_decided_in_this_method": true, "net_moment_μB_per_formula_unit": 0.0, "formation_energy_with_spin_orbit_eV_per_atom": -1.169, "band_gap_with_spin_orbit_eV": 3.11, "dimensions_of_bonding": 3, "is_polar": false, "nearest_neighbours_Å": {"Mn–I": 2.64, "Tl–I": 3.31, "Cs–I": 3.68}, "neighbours": {"Cs1": "6 I at 4.03 Å", "Cs2": "10 I (1 at 3.68, 3 at 4.10 and 6 at 4.39 Å)", "Tl": "6 I at 3.31 Å [TlI₆ octahedron, angles 80 to 100°]", "Mn": "4 I (1 at 2.64 and 3 at 2.72 Å) [MnI₄ tetrahedron, angles 102 to 116°]", "I1": "1 Mn at 2.64 Å and 1 Cs at 3.68 Å", "I2": "1 Mn at 2.72 Å, 1 Tl at 3.31 Å (Mn–I–Tl 164°) and 4 Cs (1 at 4.03, 1 at 4.10 and 2 at 4.39 Å)"}, "lowest_mixture_of_other_formulas": [{"formula": "CsMnI3", "space_group": "P6_3/mmc", "share_of_atoms": 0.714, "formation_energy_eV_per_atom": -1.257, "structure_is_from": "the Materials Project"}, {"formula": "CsI", "space_group": "Pm-3m", "share_of_atoms": 0.143, "formation_energy_eV_per_atom": -1.802, "structure_is_from": "the Materials Project"}, {"formula": "TlI", "space_group": "Cmcm", "share_of_atoms": 0.143, "formation_energy_eV_per_atom": -0.724, "structure_is_from": "the Materials Project"}], "energy_above_that_mixture_meV_per_atom": 65}, "notes_on_the_results": {"notes": ["Through its 6 I, Tl shares corners with 6 Mn. Through its 4 I, Mn shares corners with 3 Tl. That count leaves out Cs.", "Occupations of the d shells' natural orbitals, out of 1 for each spin, with U = 1.7 eV on Mn: Mn, majority 1.00 × 4, 0.99 and minority 0.08 × 3, 0.03 × 2.", "The band gap is indirect, from K to L. The least direct gap lies at M."]}, "run_times": {"relaxation_and_ground_state": ["The learned potential PET-OMat, first guess at the structure, which DFT may not use (14 atoms): 10 s on 4 vCPUs (AMD EPYC).", "Our DFT code, r²SCAN+U+rVV10 single point, 4 runs (14 atoms, spin-polarised): from 23 s (18 k-points, light settings) to 91 s (18 k-points) on 4 vCPUs (Intel Xeon), summing to 3.6 min.", "Our DFT code, r²SCAN+U+rVV10 single point, 7 runs (spin-polarised, light settings): from 8 s (28 atoms, 16 k-points) to 26 s (28 atoms, 18 k-points) on 16 vCPUs, summing to 1.9 min.", "Our DFT code, r²SCAN+U+rVV10 relaxation, 3 runs (14 atoms, spin-polarised): from 13 s (18 k-points, 7 steps) to 34 s (72 k-points, 2 steps) on 16 vCPUs, summing to 68 s.", "Our DFT code, r²SCAN+U+rVV10 single point with band energies, 3 runs (14 atoms, spin-polarised): from 24 s (18 k-points, bands at 10 k-points) to 1.8 min (72 k-points, bands at 36 k-points) on 16 vCPUs, summing to 2.8 min.", "Our DFT code, r²SCAN+U+rVV10+SOC single point with band energies, 2 runs (14 atoms, 18 k-points): 18 s (bands at 10 k-points) and 29 s (with a search for the band edges over many further k-points) on 16 vCPUs (AMD EPYC).", "Together these used 2.0 vCPU-hours."]}}